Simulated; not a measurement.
{"step": "CHNH2* → CNH2* + H*", "face": "θ-CuAl₂(101)", "about": "Part of a network of reactions for the thermal atomic layer deposition of CuAl2 on itself. The slab was cut from the crystal at rev-vdW-DF2's lattice (a = 6.044, c = 4.870 Å), and is 6.3 Å thick, with its lowest 42% of atoms held and Al and Cu outermost. In rev-vdW-DF2 its surface energy is 20% above that of the lowest face that was tried, (001), at chemical potentials midway between those of the film's equilibria with its two neighbouring solids. In rev-vdW-DF2's tests of this slab with Cl, CO and an adatom, a finer k-mesh than the energies' moved an energy of adsorption by up to 0.03 eV (2.5%), a wider cell (where the site was the same) by 0.01 eV (1.1%), and more held layers by 0.11 eV (10.4%), where the percentages are of those energies' mean size. By rev-vdW-DF2's static energies this ending would take up more Al even at the film's Al-poor limit, so a lone fragment here binds to a face that would probably be partly covered. The film is taken to be this form of the crystal, though it may grow in another, or be amorphous.", "method": "Plane-wave PAW DFT in our DFT code. rev-vdW-DF2 made the structures and vibrations, from starts that learned potentials proposed, and r²SCAN+rVV10, optB88-vdW and RPBE are single points on those structures. optB88-vdW is close kin to rev-vdW-DF2, so their agreement shows little, and RPBE has no dispersion, so it binds large fragments too weakly. A star marks what is adsorbed. Each fragment is alone in its cell on a clean face, where a film that grows is crowded and rough. Energies are electronic, with no zero-point energy unless they say so. The slab is Al48Cu24, with its lowest 30 atoms held, in a cell of 1.41 nm² by 22.5 Å, with a dipole correction. Its k-mesh is 2×2 shifted for structures and 3×3 shifted for energies, which are extrapolated from a Gaussian smearing of 0.2 eV. Each energy had a search for lower electronic states. rev-vdW-DF2's also tested for a magnet, and the other methods have spin only where it found one. Wavenumbers are with the slab held still, so by the reduced mass the stretch of a bond to one of its atoms is too low, by up to about half where that atom is much the lighter. Reactants and products are each at their lowest found, and apart, from runs that aren't among those timed here. Atoms count as bonded within 1.22 times the sum of their covalent radii plus 0.1 Å, and hollows of different stacking aren't told apart.", "search": "The learned potential PET-MAD began 18 scans and 40 guesses with the bonds half made, and refined the lowest, which it also tried at 24 other places. Another learned potential climbed from 32 copies of the lowest tops. DFT tried 3 of the lowest paths, and a lower one may exist. Moves between sites and conformers are taken to be faster than the step. One calculator jumped between all these structures, which is the likely cause of any warning on its trajectory's energy.", "known_errors": ["Against 15 barriers of small molecules on Ru, Rh, Ir and NiAl, derived from measurements (three are those of functionals that match molecular beams, one of them RPBE), the mean absolute error was 0.41 eV (46% of the mean size) in rev-vdW-DF2, 0.50 (55%) in r²SCAN+rVV10, 0.35 (39%) in optB88-vdW and 0.16 (18%) in RPBE. On average rev-vdW-DF2 put the 7 from the gas 0.56 eV (77%) too low, the 5 splittings on the surface 0.29 eV (31%) too low and the 3 recombinations 0.28 eV (22%) too high. In rev-vdW-DF2, 29 differences between them of over 0.2 eV (0.87 on average) were 58% off, and 86% had the right sign. So rev-vdW-DF2 missed our pass mark (0.2 eV and 25%, with differences under 50% off and 85% right in sign). RPBE met it. Trends between faces are barely tested. No measured case had a halogen, a precursor or a large ligand, or was on Mo or a silicide.", "A random 162 steps were searched again on PET-MAD alone, about three times as hard and from another seed. In rev-vdW-DF2 its top was over 0.1 eV lower (about 14% of a typical barrier) in 24, and that much higher in 11. Only 10 of the lower ones were converged saddles that lead to the products, and those were at most 0.5 eV lower.", "As a test of the program alone, VASP made r²SCAN+rVV10 single points on the same structures for 1099 steps of smaller fragments without spin. Its barriers differed from our DFT code's by a mean 0.004 eV (0.6% of their mean size), and by at most 0.03."], "outcome": "The top is a saddle that was converged on DFT's forces, with a negative curvature along its mode. DFT relaxations from its two sides gave the structures before and after it. Those could stop at 0.05 eV/Å, so either may be a shelf and no true minimum.", "top_above_the_reactants_eV": {"rev-vdW-DF2": 1.19, "r²SCAN+rVV10": 1.33, "optB88-vdW": 1.19, "RPBE": 1.1, "range": "0.23 eV, 19% of their mean size (0.14 eV without RPBE)"}, "reaction_energy_eV": {"rev-vdW-DF2": 0.44, "r²SCAN+rVV10": 0.38, "optB88-vdW": 0.43, "RPBE": 0.68, "range": "0.30 eV, 62% of their mean size (0.06 eV without RPBE)", "signs": "agree"}, "rates": {"about": "By transition-state theory, at kT/h over the highest in free energy of the top and the two sides, with no tunnelling, diffusion or count of equivalent paths. Where two fragments meet, a constant is per site, and is to be multiplied by both coverages. The adsorbate's atoms vibrate harmonically on a rigid slab, with imaginary modes and those under 50 cm⁻¹ raised to that, which understates the entropy of what is loosely bound.", "°C": [200, 300, 400], "forward": {"rev-vdW-DF2_zero_point_change_to_the_top_eV": -0.18, "rev-vdW-DF2_prefactor_over_the_top_at_300_°C_per_s": "4.2e+13", "log10_rate_constant_per_s": {"rev-vdW-DF2": [2.7, 4.7, 6.2], "r²SCAN+rVV10": [1.3, 3.6, 5.2], "optB88-vdW": [2.8, 4.8, 6.2], "RPBE": [3.7, 5.5, 6.8], "range": [2.4, 1.9, 1.6], "range_without_RPBE": [1.5, 1.2, 1.0]}}, "backward": {"rev-vdW-DF2_zero_point_change_to_the_top_eV": -0.05, "rev-vdW-DF2_prefactor_over_the_top_at_300_°C_per_s": "4.5e+13", "log10_rate_constant_per_s": {"rev-vdW-DF2": [6.0, 7.4, 8.4], "r²SCAN+rVV10": [4.0, 5.8, 7.0], "optB88-vdW": [6.0, 7.4, 8.4], "RPBE": [9.6, 10.4, 10.9], "range": [5.6, 4.6, 3.9], "range_without_RPBE": [2.0, 1.6, 1.4]}}}, "in_rev-vdW-DF2": {"apart": {"CHNH2*": "C to 1 Al and 1 Cu; N to 1 Al", "CNH2*": "C to 3 Al; N to 1 Al", "H*": "H to 1 Al and 1 Cu"}, "along_the_path": {"before": {"eV_against_the_top_on_the_structures_mesh": -0.53, "parting_C1–H2_Å": 1.1, "bonded": "C to 2 Al"}, "top": {"eV_against_the_top_on_the_structures_mesh": 0.0, "parting_C1–H2_Å": 1.62, "bonded": "C to 2 Al; H to 1 Al and 1 Cu"}, "after": {"eV_against_the_top_on_the_structures_mesh": -0.3, "parting_C1–H2_Å": 2.59, "bonded": "C to 2 Al; H to 1 Al and 1 Cu"}}, "at_the_top": {"bonds_to_the_slab_Å": {"C1–Al(s)": [1.98, 2.04], "H2–Cu(s)": [1.66], "H2–Al(s)": [1.99]}, "own_bonds_Å": {"C1–N3": 1.34, "N3–H4": 1.02, "N3–H5": 1.02}, "bader_charge_e": -1.28, "bader_charges_e": {"C1": -0.62, "H2": -0.28, "N3": -1.14, "H4": 0.38, "H5": 0.38}, "work_function_eV": {"clean": 4.6, "with_it": 4.08}, "d_band_centre_of_the_bonded_atoms_when_clean_eV": -3.3, "largest_move_of_a_slab_atom_Å": 0.64, "wavenumbers_cm-1": "554i 81 162 323 411 440 480 523 821 1126 1245 1353 1603 3391 3481", "structure_Å": "C1 0.00 0.00 1.22; H2 -1.02 -1.23 0.94; N3 0.23 0.15 2.53; H4 1.05 -0.26 2.98; H5 -0.46 0.55 3.16; Al(s) 1.30 -0.42 -0.30; Al(s) -1.51 0.47 0.02; Cu(s) -0.63 -2.23 -0.33"}}, "run_times": ["a search for a fragment's poses with the learned potential PET-MAD (77 atoms): 138 s on 16 vCPUs (AMD EPYC).", "a search for a step's saddles with the learned potential PET-MAD (77 atoms): 846 s on 16 vCPUs (Intel Xeon).", "rev-vdW-DF2 search for a saddle and its ends in our DFT code, with the learned potential PET-MAD choosing the steps (77 atoms): 613 s on 16 vCPUs (AMD EPYC).", "rev-vdW-DF2 relaxation of a slab in our DFT code (72 atoms): 53 s on 16 vCPUs (Intel Xeon).", "rev-vdW-DF2 single point on a slab in our DFT code, with a search for lower electronic states, 3 runs (72 to 77 atoms): 18 to 327 s each on 16 vCPUs (AMD EPYC, Intel Xeon).", "r²SCAN+rVV10 single point on a slab in our DFT code, with a search for lower electronic states, 2 runs (72 to 77 atoms): 152 to 244 s each on 16 vCPUs (Intel Xeon).", "optB88-vdW single point on a slab in our DFT code, with a search for lower electronic states, 2 runs (72 to 77 atoms): 28 to 41 s each on 16 vCPUs (AMD EPYC).", "RPBE single point on a slab in our DFT code, with a search for lower electronic states, 2 runs (72 to 77 atoms): 21 to 47 s each on 16 vCPUs (AMD EPYC).", "searches for saddles and their ends with a learned potential, and not DFT (77 atoms): 37 s on one shared H100.", "rev-vdW-DF2 force constants of an adsorbate by finite differences in our DFT code (77 atoms): 372 s on 16 vCPUs (AMD EPYC)."]}